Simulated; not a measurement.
{"formula": "K3Yb(PO4)2", "space_group": "C2/m", "property": "relaxed structure and formation energy", "method": {"name": "r²SCAN", "program": "dft", "known_error": "On oxides and halides in our tests, it missed measured formation enthalpies by 0.07 eV per atom and volumes by 1% on average. Its competing phases and elements may have used any of our builds. Put on one zero, their energies agreed within 0.13 meV per atom in nine of ten, but about one magnetic run in fifty ended in another state."}, "notes": ["The values with spin–orbit coupling rest on a further run, with no atom moved and the spins started along c. All the others leave it out.", "The hull is built from a list of measured and predicted phases of these elements, in the same method. Most of those were relaxed by a learned potential and then loosely by DFT, which in a few left the potential's cell as it was.", "A label such as K1 counts that element's sites, in the structure's order.", "The formation energy is relative to bcc K, fcc Yb, black P (measured enthalpies usually start from red P or else from white P, which lies higher) and O₂ molecules.", "r²SCAN binds trivalent Yb too weakly, by about 0.6 eV for each Yb atom beyond its usual error, and divalent YbCl₂ by 0.4, in our tests against measurement. It also puts Yb's filled 4f levels too high, which narrows the gap of a compound of divalent Yb or closes it.", "Beside the open 4f shell of trivalent Ce, Eu or Yb, the gap in r²SCAN usually opens at the 4f levels, and was 4 to 8 times too narrow in our tests on five oxides.", "With spin–orbit coupling a gap in r²SCAN is usually too narrow, so it needn't be nearer the real one than the gap without.", "r²SCAN can choose the wrong magnetic order, or give one to a crystal that really has none."], "caution": "Some of these results are doubtful; see the notes after them.", "structure": {"cell": {"a": 9.506, "b": 5.577, "c": 7.804, "beta": 91.08}, "sites": [["K", "2a", 0, 0, 0], ["K", "4i", 0.3114, 0, 0.2433], ["Yb", "2c", 0, 0, 0.5], ["P", "4i", 0.3461, 0, 0.7253], ["O", "4i", 0.2178, 0, 0.6009], ["O", "4i", 0.2977, 0, 0.9089], ["O", "8j", 0.0623, 0.2742, 0.3096]], "relaxed_in": "r²SCAN", "before_relaxation": {"source": "a guess, made by putting other elements into another crystal's structure, and relaxing or resizing it with learned potentials", "space_group": "C2/m", "cell": {"a": 9.525, "b": 5.545, "c": 7.8, "beta": 90.95}, "sites": [["K", "2a", 0, 0, 0], ["K", "4i", 0.3111, 0, 0.2395], ["Yb", "2c", 0, 0, 0.5], ["P", "4i", 0.345, 0, 0.7227], ["O", "4i", 0.2192, 0, 0.5953], ["O", "4i", 0.2931, 0, 0.9048], ["O", "8j", 0.0626, 0.2739, 0.3095]]}}, "values": {"formation_energy_eV_per_atom": -2.727, "energy_above_hull_meV_per_atom": 6, "cohesive_energy_eV_per_atom": 5.16, "band_gap_eV": 0.85, "gap_is_direct": false, "least_direct_gap_eV": 0.9, "density_g_per_cm3": 3.86, "volume_Å3_per_atom": 14.77, "magnetic_order": "ferromagnetic", "kind_of_order_is_decided_in_this_method": false, "net_moment_μB_per_formula_unit": 1.0, "formation_energy_with_spin_orbit_eV_per_atom": -2.736, "band_gap_with_spin_orbit_eV": 0.72, "dimensions_of_bonding": 3, "is_polar": false, "nearest_neighbours_Å": {"P–O": 1.51, "Yb–O": 2.2, "K–O": 2.61}, "neighbours": {"K1": "10 O (4 at 2.91, 2 at 2.93 and 4 at 3.45 Å) [2 more O at 3.77 Å]", "K2": "10 O at 2.61 to 3.20 Å", "Yb": "6 O (2 at 2.20 and 4 at 2.22 Å) [YbO₆ octahedron]", "P": "4 O (1 at 1.51, 1 at 1.55 and 2 at 1.56 Å)", "O1 and O3": "1 P at 1.55 to 1.56 Å, 1 Yb at 2.20 to 2.22 Å and 3 K at 2.74 to 3.06 Å", "O2": "1 P at 1.51 Å and 6 K (1 at 2.61 and 5 at 2.93 to 3.45 Å)"}, "shortest_distances_of_other_pairs_Å": {"K–P": 3.18, "K–K": 3.49, "K–Yb": 3.61}, "lowest_mixture_of_other_formulas": [{"formula": "K3PO4", "space_group": "Pnma", "share_of_atoms": 0.571, "formation_energy_eV_per_atom": -2.393, "structure_is_from": "the Materials Project"}, {"formula": "YbPO4", "space_group": "I4_1/amd", "share_of_atoms": 0.429, "formation_energy_eV_per_atom": -3.079, "structure_is_from": "the Materials Project"}], "energy_above_that_mixture_meV_per_atom": -40}, "measured": ["Measured on K3Yb(PO4)2 (P21/m): saturation moment per atom 0.1304 μB (powder, in a saturating field, 1.8 K, saturation of M(H) at 5-7 T)."], "notes_on_the_results": {"notes": ["DFT reaches this structure both by itself and after a learned potential has taken the relaxation's first steps. No distortion of lower symmetry was looked for, except any that an order of spins or orbitals brings, so the crystal may be unstable against one.", "Another state ties with parallel spins, which are shown by convention.", "The lowest orders that were compared lie within 1 meV per magnetic atom of each other, so in this method the crystal would order only below about 10 K, if at all, unless other pairs of spins couple more strongly.", "Through its 6 O, Yb shares corners with 6 P. Through its 4 O, P shares corners with 3 Yb. That count leaves out K.", "The crystal lies 6 meV per atom above another structure of this formula, one built by analogy with a form of K₃TmP₂O₈, in space group P2_1/m. That structure has a formation energy of −2.733 eV per atom and 14.5 Å³ per atom, and is listed with 28 atoms in its primitive cell. On its own mesh of k-points, that structure's gap is 1.0 eV in r²SCAN (a full calculation may find another magnetic order, and a gap that differs by about 1 eV).", "The relaxed crystal is itself among the listed phases, one built by analogy with a form of K₃CaP₂O₈.", "The magnetic order is undecided, since the lowest states are too close to rank with confidence.", "The gap depends on the order: in r²SCAN and on the same k-points, another state, with opposed spins and no net moment, has a gap that is 0.09 eV wider.", "The band gap is indirect, from the zone-boundary point k = (1, 0, −0.5) to the zone-boundary point k = (0, 0, 0.5). Both edges of the gap belong to the minority spin. The least direct gap within one spin lies at the zone-boundary point k = (1, 0, −0.5). Here k is in the reciprocal axes of the conventional cell."]}, "run_times": {"relaxation_and_ground_state": ["The learned potential PET-MAD, first guess at the structure, which DFT may not use (14 atoms): 17 s on 4 vCPUs (AMD EPYC).", "r²SCAN single point, 7 runs (14 atoms): from 11 s (64 k-points, light settings) to 37 s (72 k-points, spin-polarised, light settings) on 4 vCPUs, summing to 2.5 min.", "r²SCAN single point, 9 runs (spin-polarised): from 10 s (28 atoms, 36 k-points, light settings) to 46 s (28 atoms, 90 k-points) on 16 vCPUs, summing to 2.7 min.", "r²SCAN relaxation, 2 runs (14 atoms, spin-polarised): 12 s (48 k-points, 4 steps) and 28 s (84 k-points, 8 steps) on 16 vCPUs.", "r²SCAN single point with band energies, 3 runs (14 atoms, spin-polarised): from 15 s (180 k-points, bands at 10 k-points) to 27 s (180 k-points, bands at 182 k-points) on 16 vCPUs, summing to 57 s.", "r²SCAN+SOC single point with band energies, 2 runs (14 atoms, 64 k-points): 58 s (bands at 17 k-points) and 68 s (with a search for the band edges over many further k-points) on 16 vCPUs (Intel Xeon).", "Together these used 1.9 vCPU-hours."]}}